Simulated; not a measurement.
{"formula": "Sr2PdZrO6", "space_group": "P2_1/c", "property": "barrier to an ion's migration", "of": {"ion": "O", "charge": -2, "mechanism": "vacancy", "path": "the easiest"}, "method": {"name": "HSE06 in a supercell, on paths from nudged elastic bands in the learned potential PET-MAD", "program": "The DFT code, with UPET 0.3.1 and ASE 3.30 for the paths", "known_error": "In our tests on 21 barriers of charged defects in insulators, nearly all of them vacancies, HSE06 missed the measured one by 0.16 eV on average and was too low in 17, where r²SCAN missed by 0.13 eV."}, "notes": ["The barrier is the least energy, above the lowest form of one isolated vacancy, at which the hops that were found join into an endless path. The energy to make the vacancy, its binding to other defects, and zero-point motion are left out.", "The supercell has 80 atoms and repeats every 11.3 Å, with the crystal's lattice held. The vacancy is made by removing O²⁻, against a uniform background charge, so no polaron goes with it. The lattice is r²SCAN's, and HSE06's own could give another barrier. The potential has no notion of charge, so its own energies may be those of another charge.", "The potential's own figures come from structures that the learned potential PET-MAD relaxed and DFT didn't. The potential was trained on r²SCAN, and has no notion of charge.", "HSE06 samples the supercell's whole zone with one special k-point.", "The limiting hop is that of DFT's path, and needn't be the one that sets the potential's own barrier.", "An element's sites are numbered in the order in which the structure lists them.", "The search follows a limited number of forms and hops, and can miss a lower path.", "Fixed settings of the search for hops, unless a run says otherwise: BFGS relaxes the defect's forms to 0.015 eV/Å or for 150 steps, whichever comes first. Each hop is first relaxed halfway along, in up to 5 of the roomiest ways past the atoms in between. Only hops that may bear on a barrier, and a few more, get a band, by one of those ways. Another way gets one only if its middle lies below that band's top, so a lower way can be missed. A band starts with 5 to 9 images between its ends, and has springs of 1 eV/Å² and the improved tangent. FIRE moves it to 0.3 eV/Å or for 25 steps, and then, with its top image climbing and looser limits for the others, to 0.04 eV/Å or for 80 steps. A band that passes a resting place is split there. A top image that hasn't settled is then moved on its own, by BFGS. A hop is given up if its ends relax to other places, if over 0.12 eV/Å is left on its top image, or if an atom jumps over 2.2 Å between images. In a larger cell BFGS relaxes each form and saddle to 0.01 eV/Å or for 110 steps, with a saddle kept from moving along its unstable mode, or along its band if none is found. It counts as lost there if its fastest atom's distance to one of its 4 nearest neighbours changes by over 0.3 Å. Any band still running 120 minutes into the search is stopped, and so is any relaxation at 180 minutes.", "Fixed settings of the denser bands in PET-MAD: up to 12 hops that still have no saddle, and may decide the easiest path or the barrier that was asked for, get such bands from two starts, and keep the lower. Those have 7 to 35 images between their ends, whatever number the run has set, and springs of 5 eV/Å². FIRE moves them whole for up to 250 steps, and only then do their top images climb, by BFGS. They are given up 220 minutes into the search, and in this potential the search's other two limits on time are 180 minutes longer than usual.", "Fixed settings of DFT's correction of a hop: it takes up to 10 quasi-Newton steps, which start from the potential's force constants and move no atom over 0.2 Å. They end once the next is predicted to change the energy by under 0.02 eV, or 0.06 after the last that is allowed, and that change is added. A saddle whose first forces reach 0.15 eV/Å (rms) is also tested by a step off it, if any step is left. HSE06 takes its own such steps after the semilocal functional's, from that one's geometry and force constants wherever it has settled the cell.", "The remaining notes are on the crystal's structure and ground state.", "In our tests on compounds of Rh, Ir, Pd, Pt or Au with oxygen or a halogen, the gap in r²SCAN was typically 30 to 50% narrower than HSE06's, which may itself be too wide."], "caution": "Some of these results are doubtful; see the notes after them.", "values": {"barrier_eV": 0.98, "path_crosses_the_crystal": "along b", "hops_calculated_in_DFT": [{"between": "O1 and O2", "length_Å": 2.9, "direction": "in the ab plane", "saddle_above_the_lowest_form_eV": 0.94}, {"between": "O1 and O3", "length_Å": 2.92, "direction": "along ⟨1 2 −2⟩", "saddle_above_the_lowest_form_eV": 0.97}, {"between": "O1 and O2", "length_Å": 2.8, "direction": "in the ab plane", "saddle_above_the_lowest_form_eV": 0.98}, {"between": "O1 and O3", "length_Å": 2.93, "saddle_above_the_lowest_form_eV": 0.99}, {"between": "O1 and O2", "length_Å": 2.96, "saddle_above_the_lowest_form_eV": 1.0}, {"between": "O3 and O2", "length_Å": 2.93, "saddle_above_the_lowest_form_eV": 1.01}, {"between": "O1 and O3", "length_Å": 2.82, "saddle_above_the_lowest_form_eV": 1.04}, {"between": "O3 and O2", "length_Å": 2.81, "saddle_above_the_lowest_form_eV": 1.06}, {"between": "O3 and O2", "length_Å": 2.92, "saddle_above_the_lowest_form_eV": 1.06}], "energy_above_the_lowest_form_eV": {"O1": 0.0, "O3": 0.03, "O2": 0.04}, "neighbours_of_the_moving_ion": {"at_the_limiting_saddle": "1 Pd at 1.84 Å and 2 Sr at 2.40 to 2.49 Å", "nearest_other_atom_there": "O at 2.65 Å", "nearest_Pd_there_had_they_not_moved": "1.79 Å", "nearest_Pd_when_it_is_on_its_lattice_site": "1 at 1.99 Å"}, "by_the_learned_potential_alone": {"barrier_without_size_correction_eV": 1.45, "energies_along_the_limiting_hop_without_size_correction_eV": [0.03, 0.29, 1.06, 1.49, 0.88, 0.19, 0.0], "limiting_hop_bows_by_Å": 0.5}}, "structure": {"cell": {"a": 5.691, "b": 5.667, "c": 9.826, "beta": 125.28}, "sites": [["Sr", "4e", 0.2454, 0.0191, 0.7489], ["Pd", "2a", 0, 0, 0], ["Zr", "2d", 0.5, 0, 0.5], ["O", "4e", 0.1907, 0.2287, 0.4712], ["O", "4e", 0.2407, 0.7202, 0.4704], ["O", "4e", 0.3012, 0.0067, 0.2453]], "relaxed_in": "r²SCAN", "starting_structure": "a calculated one from the Alexandria database"}, "ground_state": {"method": "r²SCAN", "program": "dft", "energy_above_hull_meV_per_atom": 0, "magnetic_order": "none"}, "notes_on_the_results": {"notes": ["As the potential relaxes it in this supercell, without DFT, the vacancy is lowest at O2. It is 0.03 eV higher at O3 and 0.03 eV higher at O1.", "The potential's figures are counted from its own lowest form, which it puts 0.03 eV below the one that is lowest in HSE06.", "The barrier isn't corrected for the strain between the defect and its periodic copies, which is often worth 0.1 eV. The potential's correction, from a cell of 320 atoms (16.1 Å), wasn't applied, since the potential misses HSE06's energy for a form or saddle here by over 0.2 eV. With the larger cell's energies, the potential's own barrier would go from 1.45 to 1.32 eV. No elastic band was run there, and its forms and saddles were only relaxed again, so one of them may have turned into another. By a sum over point charges, the charge's interaction with its copies makes the barrier too high by about 0.4 eV divided by the static permittivity, which wasn't calculated.", "For comparison, r²SCAN by the DFT code puts the limiting saddle 0.99 eV above the same form of the vacancy, in the same supercell, where HSE06 has 0.98.", "On the vacancy as r²SCAN had relaxed it, HSE06 found forces of 0.16 eV/Å (rms), and took 1 step, which moved atoms by up to 0.03 Å. On the saddle as r²SCAN had relaxed it, HSE06 found forces of 0.16 eV/Å (rms), and took 1 step, which moved atoms by up to 0.06 Å.", "Of 22 candidate hops, the potential has a finished band for 12. With no correction for the cell's size, it has the limiting hop's top at 1.49 eV. The lowest hops that this calculation left to the potential are one from O1 to O2, of 2.84 Å, with its top at 1.63 eV; one from O3 to O2, of 2.83 Å, at 1.65 eV; one from O1 to O3, of 2.82 Å, at 1.66 eV. Those with no finished band include one from O1 to O2, of 3.54 Å along [101], whose roughly relaxed middle lies at 2.26 eV.", "HSE06's barrier was sought only for the easiest path. In the semilocal functional, the easiest path takes 0.99 eV, and joining hops into one network in all three directions takes 1.08 eV, by a calculation that rests partly on structures which only the potential relaxed.", "In the supercell the potential has 1.36 eV for the saddle that limits its own easiest path, and on the same structures, with no atom moved, a second potential, PET-OMat, has 1.01 eV."]}, "run_times": {"this_property": ["HSE06 single point, 36 runs: from 13 s (20 atoms, 24 k-points) to 66 s (79 atoms, 1 k-point, charged cell) on 16 vCPUs, summing to 26 min.", "r²SCAN single point, 72 runs: from 6 s (20 atoms, 24 k-points) to 36 s (79 atoms, 1 k-point, charged cell) on 4 vCPUs, summing to 28 min.", "The learned potential PET-MAD, relaxations and nudged elastic bands for a vacancy's hops, then single points of the smaller cell in PET-OMat (79 atoms, at least 12 paths, minima and saddles relaxed again with 319 atoms): 21 min on 16 vCPUs (AMD EPYC).", "The learned potential PET-MAD, finite-difference Hessian to precondition DFT's steps, 12 runs (79 atoms): 68 s to 2.1 min each on 4 vCPUs, summing to 19 min.", "Together these used 16 vCPU-hours."]}}